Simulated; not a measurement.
{"title": "C in place of Si, by its depth in Si(001)-2×1, strained by −3.0% in its plane", "sort": "surface segregation", "process": "epitaxy on Si from the vapour, or its doping, pretreatment or contamination", "equation": "C (deep) + Si (shallow) → C (shallow) + Si (deep)", "surface": "Si(001)-2×1, strained by −3.0% in its plane: rows of dimers, eight to a cell. It is clean.", "series": [{"series": "surface segregation, as the strain changes (dopant: C; crystal: Si; face: (001)-2×1; cover: none)", "what_changes": "the strain", "here": "strained by −3.0% in its plane"}, {"series": "surface segregation, as the dopant changes (crystal: Si; face: (001)-2×1; cover: none; strain: strained by −3.0% in its plane)", "what_changes": "the dopant", "here": "C"}, {"series": "surface segregation, as the crystal changes (dopant: C; face: (001)-2×1; cover: none; strain: strained by −3.0% in its plane)", "what_changes": "the crystal", "here": "Si"}, {"series": "surface segregation, as the cover changes (dopant: C; crystal: Si; face: (001)-2×1; strain: strained by −3.0% in its plane)", "what_changes": "the cover", "here": "none"}], "method": {"slab": "The slab has 14 atomic layers, and was built, before its strain, at the bulk's r²SCAN+rVV10 lattice constants. Its lowest two layers are held, as is the underside's ending of H. The top's reconstruction and cover were chosen, and weren't tested against others. The dopant was relaxed from the lattice's sites. No other form, such as an interstitial, was searched for. For this record DFT relaxed all but the 64 held atoms of the slab's 256 (Si₂₂₃CH₃₂), in a periodic cell of 14.91 by 14.91 Å at 90° (2.22 nm²) that is 32.5 Å high. Any DFT that went into making the slab beforehand, as for its lattice constants, was done in our DFT code, another plane-wave PAW code.", "dft": "Plane-wave PAW DFT in VASP 6.6.1, with a cutoff of 500 eV, the single k-point (0.25, 0.25), Gaussian smearing of 0.02 eV and a dipole correction. The PAW datasets are VASP's C_GW_new, H_GW and Si, whose projectors are applied in real space on slabs. Structures were converged on r²SCAN+rVV10's own forces, to 0.03 eV/Å unless a doubt says otherwise, by our optimiser, in which a learned potential only chooses the next point. Each energy is then a single point from a fresh start, with its total moment held at a whole number. Where a closed shell on a slab had orbitals that polarise easily, or a narrow gap, a start with opposed moments was tried too, and a triplet if that won, if the gap was narrow or, in r²SCAN+rVV10, if one atom had filled and empty levels close together. A molecule with a small gap was tried at other total moments. Other methods began from r²SCAN+rVV10's moments, and on a slab kept an open shell's total. The lowest state is given, and that search can miss a lower one. The values in HSE06-D3(BJ), rev-vdW-DF2 and RPBE are such single points on r²SCAN+rVV10's structures, and not those methods' own minima or saddles. RPBE has no dispersion term, so can put a state that dispersion binds, as it does a large adsorbed molecule, far too high. Short launches in RPBE start each run, seed its spins, and print the charges of r²SCAN+rVV10's orbitals, which they then hold still. Their energies and forces, of which VASP can warn, aren't used.", "search": "Each slab was relaxed by DFT from the built lattice, with no search for rebuilt forms, so a lower form may exist."}, "known_errors": ["This sort of step missed our check against measurements. Against 6 measured segregation enthalpies on Si(001) and Ge(001), r²SCAN+rVV10 was off by 0.29 eV on average (53% of their mean size), and too low in 4. On the same structures the error was 0.30 eV (53%) in HSE06-D3(BJ), 0.26 eV (47%) in rev-vdW-DF2, 0.28 eV (51%) in RPBE. Of 9 differences over 0.3 eV between those cases, r²SCAN+rVV10 had the right sign in 8, and was off by 0.39 eV (72%) on average. The references are all one laboratory's, from growth that may not have reached equilibrium, and no compound was checked. These checks, and any counts of repeated searches, are from calculations in our DFT code, another code. On our DFT code's structures for 81 cases, VASP's barriers and energies differed from that code's by a mean 0.016 eV in r²SCAN+rVV10 (1.4% of their mean size), by 0.009 eV or less in HSE06-D3(BJ) and RPBE (under 1%), and by 0.031 eV in rev-vdW-DF2 (3%). In the 38 quickest of 64 cases that were repeated whole, r²SCAN+rVV10's values differed by a median 0.013 eV (1%). But three of those searches ended with another path or site, and had values up to fourfold, or 1.5 eV, apart.", "In our DFT code, a finer k-mesh moved barriers and reaction energies by under 0.01 eV on average (under 1%), and by 0.17 eV at most.", "Segregation energies can depend more on the k-mesh than that average, where the dopant gives a carrier. A dopant can also give its carrier to the surface's own states, and its energy then needn't have levelled off by the deep reference's layer. Those tests were in our DFT code.", "Energies are electronic ones, extrapolated to no smearing, with no zero-point, thermal or entropy terms and no spin–orbit coupling. They hold for this slab and coverage, and the slab's size wasn't varied for this case."], "doubts": ["Some of these results are doubtful; see the notes after them."], "values": [{"quantity": "segregation energy to the top atomic layer", "definition": "The neutral slab's energy with the C atom there, less that with it in the ninth atomic layer, so it's negative where the shallower site is favoured. There is one C atom to 222 Å² of the face, so neither state is the dilute bulk's.", "eV": {"r²SCAN+rVV10": -0.51, "HSE06-D3(BJ)": -0.45, "rev-vdW-DF2": -0.34, "RPBE": -0.4}, "agreement": "The slab's 3 methods with dispersion agree on the sign, and span 0.17 eV, or 33% of r²SCAN+rVV10's value. RPBE, without dispersion, has the same sign as r²SCAN+rVV10."}, {"quantity": "segregation energy to the second atomic layer", "definition": "As for the value before, at this site.", "eV": {"r²SCAN+rVV10": -0.19, "HSE06-D3(BJ)": -0.12, "rev-vdW-DF2": -0.17, "RPBE": -0.18}, "agreement": "The slab's 3 methods with dispersion agree on the sign, and span 0.07 eV, or 37% of r²SCAN+rVV10's value. RPBE, without dispersion, has the same sign as r²SCAN+rVV10."}, {"quantity": "segregation energy to the third atomic layer (between the dimer rows)", "definition": "As for the value before, at this site.", "eV": {"r²SCAN+rVV10": 0.32, "HSE06-D3(BJ)": 0.36, "rev-vdW-DF2": 0.26, "RPBE": 0.26}, "agreement": "The slab's 3 methods with dispersion agree on the sign, and span 0.10 eV, or 31% of r²SCAN+rVV10's value. RPBE, without dispersion, has the same sign as r²SCAN+rVV10."}, {"quantity": "segregation energy to the third atomic layer (under a dimer row)", "definition": "As for the value before, at this site.", "eV": {"r²SCAN+rVV10": -0.71, "HSE06-D3(BJ)": -0.63, "rev-vdW-DF2": -0.64, "RPBE": -0.66}, "agreement": "The slab's 3 methods with dispersion agree on the sign, and span 0.08 eV, or 11% of r²SCAN+rVV10's value. RPBE, without dispersion, has the same sign as r²SCAN+rVV10."}, {"quantity": "segregation energy to the fourth atomic layer (between the dimer rows)", "definition": "As for the value before, at this site.", "eV": {"r²SCAN+rVV10": 0.27, "HSE06-D3(BJ)": 0.29, "rev-vdW-DF2": 0.22, "RPBE": 0.22}, "agreement": "The slab's 3 methods with dispersion agree on the sign, and span 0.07 eV, or 26% of r²SCAN+rVV10's value. RPBE, without dispersion, has the same sign as r²SCAN+rVV10."}, {"quantity": "segregation energy to the fourth atomic layer (under a dimer row)", "definition": "As for the value before, at this site.", "eV": {"r²SCAN+rVV10": -0.62, "HSE06-D3(BJ)": -0.62, "rev-vdW-DF2": -0.57, "RPBE": -0.58}, "agreement": "The slab's 3 methods with dispersion agree on the sign, and span 0.05 eV, or 8% of r²SCAN+rVV10's value. RPBE, without dispersion, has the same sign as r²SCAN+rVV10."}, {"quantity": "segregation energy to the sixth atomic layer", "definition": "As for the value before, at this site.", "eV": {"r²SCAN+rVV10": -0.06, "HSE06-D3(BJ)": -0.05, "rev-vdW-DF2": -0.06, "RPBE": -0.07}, "agreement": "The slab's 3 methods with dispersion agree on the sign, and span 0.01 eV. RPBE, without dispersion, has the same sign as r²SCAN+rVV10."}], "notes": ["HSE06-D3(BJ)'s exact exchange is on VASP's coarser grid (PRECFOCK = Fast). "], "states": {"about": "All of these are r²SCAN+rVV10's, unless a key names another method. An atom's number is its place in the cell, and a bonded neighbour is any atom within about 1.3 times the sum of the covalent radii, which at a saddle can be a mere contact. A slab's gap and edges are those of the whole thin slab at its k-points, surface states and underside included, so they aren't the material's own. Those points omit Γ, so they can overstate even the slab's gap, and serve only to compare states. The dipole is the whole cell's, and is positive where its positive end is on top. Bader's charges are left out where their basins were doubtful, and on a slab with covalent bonds between like atoms, where their signs can mislead. Hirshfeld's are on another scale, and are usually several times smaller. ", "each": [{"state": "C in the top atomic layer", "formula": "Si₂₂₃CH₃₂", "forms_relaxed_by_dft": 2, "bonded_neighbours_Å": {"C11": "Si12 1.80, Si23 1.85, Si27 1.85"}, "hirshfeld_charges_e": {"C11": -0.32}, "gap_eV": {"r²SCAN+rVV10": 0.63, "HSE06-D3(BJ)": 1.02}, "band_edges_from_the_vacuum_eV": {"r²SCAN+rVV10": {"highest_filled": -5.23, "lowest_empty": -4.6}, "HSE06-D3(BJ)": {"highest_filled": -5.39, "lowest_empty": -4.38}}, "dipole_e_Å": -0.22, "positions_Å": "C11 8.27 7.46 24.26; Si12 10.06 7.46 24.30; Si23 7.60 5.85 23.66; Si27 7.60 9.07 23.66"}, {"state": "C in the second atomic layer", "formula": "Si₂₂₃CH₃₂", "forms_relaxed_by_dft": 4, "bonded_neighbours_Å": {"C23": "Si11 1.90, Si38 1.95, Si39 1.95, Si7 2.03"}, "hirshfeld_charges_e": {"C23": -0.28}, "gap_eV": {"r²SCAN+rVV10": 0.65, "HSE06-D3(BJ)": 1.04}, "band_edges_from_the_vacuum_eV": {"r²SCAN+rVV10": {"highest_filled": -5.28, "lowest_empty": -4.63}, "HSE06-D3(BJ)": {"highest_filled": -5.46, "lowest_empty": -4.42}}, "dipole_e_Å": -0.3, "positions_Å": "Si7 7.87 4.23 24.73; Si11 8.27 7.30 24.12; C23 7.64 5.70 23.34; Si38 5.91 5.65 22.44; Si39 9.17 5.52 22.14"}, {"state": "C in the third atomic layer (between the dimer rows)", "formula": "Si₂₂₃CH₃₂", "forms_relaxed_by_dft": 2, "bonded_neighbours_Å": {"C38": "Si58 1.98, Si23 1.98, Si54 1.98, Si22 1.98"}, "hirshfeld_charges_e": {"C38": -0.26}, "gap_eV": {"r²SCAN+rVV10": 0.67, "HSE06-D3(BJ)": 1.06}, "band_edges_from_the_vacuum_eV": {"r²SCAN+rVV10": {"highest_filled": -5.29, "lowest_empty": -4.61}, "HSE06-D3(BJ)": {"highest_filled": -5.49, "lowest_empty": -4.43}}, "dipole_e_Å": -0.31, "positions_Å": "Si22 3.92 5.65 23.29; Si23 7.26 5.53 23.29; C38 5.59 5.59 22.21; Si54 5.56 3.97 21.08; Si58 5.62 7.22 21.08"}, {"state": "C in the third atomic layer (under a dimer row)", "formula": "Si₂₂₃CH₃₂", "forms_relaxed_by_dft": 2, "bonded_neighbours_Å": {"C39": "Si59 1.91, Si55 1.91, Si23 1.96, Si24 1.96"}, "hirshfeld_charges_e": {"C39": -0.28}, "gap_eV": {"r²SCAN+rVV10": 0.71, "HSE06-D3(BJ)": 1.09}, "band_edges_from_the_vacuum_eV": {"r²SCAN+rVV10": {"highest_filled": -5.27, "lowest_empty": -4.57}, "HSE06-D3(BJ)": {"highest_filled": -5.44, "lowest_empty": -4.35}}, "dipole_e_Å": -0.28, "positions_Å": "Si23 7.85 5.59 23.17; Si24 10.80 5.60 23.17; C39 9.32 5.59 21.88; Si55 9.33 3.98 20.86; Si59 9.31 7.21 20.86"}, {"state": "C in the fourth atomic layer (between the dimer rows)", "formula": "Si₂₂₃CH₃₂", "forms_relaxed_by_dft": 2, "bonded_neighbours_Å": {"C58": "Si75 1.98, Si42 1.99, Si38 1.99, Si74 1.99"}, "hirshfeld_charges_e": {"C58": -0.26}, "gap_eV": {"r²SCAN+rVV10": 0.67, "HSE06-D3(BJ)": 1.06}, "band_edges_from_the_vacuum_eV": {"r²SCAN+rVV10": {"highest_filled": -5.29, "lowest_empty": -4.62}, "HSE06-D3(BJ)": {"highest_filled": -5.47, "lowest_empty": -4.41}}, "dipole_e_Å": -0.29, "positions_Å": "Si38 5.59 5.87 22.07; Si42 5.59 9.04 22.07; C58 5.61 7.46 20.86; Si74 4.04 7.46 19.63; Si75 7.17 7.46 19.63"}, {"state": "C in the fourth atomic layer (under a dimer row)", "formula": "Si₂₂₃CH₃₂", "forms_relaxed_by_dft": 2, "bonded_neighbours_Å": {"C59": "Si75 1.95, Si39 1.95, Si43 1.95, Si76 1.96"}, "hirshfeld_charges_e": {"C59": -0.27}, "gap_eV": {"r²SCAN+rVV10": 0.65, "HSE06-D3(BJ)": 1.04}, "band_edges_from_the_vacuum_eV": {"r²SCAN+rVV10": {"highest_filled": -5.26, "lowest_empty": -4.61}, "HSE06-D3(BJ)": {"highest_filled": -5.43, "lowest_empty": -4.38}}, "dipole_e_Å": -0.26, "positions_Å": "Si39 9.33 5.88 21.83; Si43 9.33 9.03 21.83; C59 9.31 7.46 20.68; Si75 7.68 7.46 19.61; Si76 10.96 7.46 19.63"}, {"state": "C in the sixth atomic layer", "formula": "Si₂₂₃CH₃₂", "forms_relaxed_by_dft": 2, "bonded_neighbours_Å": {"C87": "Si102 1.97, Si75 1.97, Si71 1.98, Si103 1.99"}, "hirshfeld_charges_e": {"C87": -0.26}, "gap_eV": {"r²SCAN+rVV10": 0.68, "HSE06-D3(BJ)": 1.09}, "band_edges_from_the_vacuum_eV": {"r²SCAN+rVV10": {"highest_filled": -5.28, "lowest_empty": -4.59}, "HSE06-D3(BJ)": {"highest_filled": -5.45, "lowest_empty": -4.37}}, "dipole_e_Å": -0.25, "positions_Å": "Si71 7.40 4.00 19.22; Si75 7.43 7.18 19.21; C87 7.42 5.59 18.04; Si102 5.85 5.59 16.85; Si103 9.05 5.59 16.91"}, {"state": "C in the ninth atomic layer", "formula": "Si₂₂₃CH₃₂", "forms_relaxed_by_dft": 2, "bonded_neighbours_Å": {"C139": "Si122 1.98, Si151 1.98, Si155 1.98, Si123 1.99"}, "hirshfeld_charges_e": {"C139": -0.26}, "gap_eV": {"r²SCAN+rVV10": 0.68, "HSE06-D3(BJ)": 1.06}, "band_edges_from_the_vacuum_eV": {"r²SCAN+rVV10": {"highest_filled": -5.28, "lowest_empty": -4.6}, "HSE06-D3(BJ)": {"highest_filled": -5.44, "lowest_empty": -4.38}}, "dipole_e_Å": -0.27, "positions_Å": "Si122 5.86 7.46 15.04; Si123 9.05 7.46 15.08; C139 7.46 7.46 13.88; Si151 7.46 5.85 12.71; Si155 7.46 9.06 12.71"}]}, "notes_on_the_results": {"doubts": ["The slab is bonded otherwise in the state “C in the third atomic layer (under a dimer row)” than in “C in the ninth atomic layer” (Si7–Si35 and Si12–Si43 formed), so the energy between them includes that rebuilding."]}, "run_times": ["r²SCAN+rVV10 relaxation in VASP, with the learned potential PET-MAD choosing the steps, 18 runs (256 atoms): 1,905 to 8,418 s each on 32 vCPUs (AMD EPYC, Intel Xeon).", "r²SCAN+rVV10 single point in VASP, after a rough start in RPBE, 18 runs (256 atoms): 1,010 to 3,821 s each on 32 vCPUs (AMD EPYC, Intel Xeon).", "rev-vdW-DF2 single point in VASP, after a rough start in RPBE, 8 runs (256 atoms): 658 to 1,403 s each on 32 vCPUs (AMD EPYC, Intel Xeon).", "RPBE single point in VASP, after a rough start in RPBE, 8 runs (256 atoms): 384 to 776 s each on 32 vCPUs (AMD EPYC, Intel Xeon).", "HSE06-D3(BJ) single point in VASP, after a rough start in RPBE, 8 runs (256 atoms): 5,625 to 14,336 s each on 32 vCPUs (AMD EPYC, Intel Xeon)."]}